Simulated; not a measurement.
{"series": "Knocking W off bare W(100), from atom 48", "what_changes": "the kick's angle from the normal, at one azimuth", "about": "These values are gathered from the members' own records, and the series may have further members that aren't given here. A pair of members is compared in the methods that have both. The methods disagree on it if two put it in opposite orders, each by more than any stated margin, and it's otherwise too close to tell if one is within that margin. Signs are counted likewise. A percentage is null where the mean size is within the margin. Agreement between methods doesn't show that they're right.", "quantities": [{"quantity": "the least kick that takes it off, in eV", "methods_and_checks": ["Molecular dynamics in r²SCAN in VASP, on few k-points, with each threshold found to within 3%. Where surfaces are compared, each has one site, chosen for its few bonds to the host, and beside a foreign atom if any is. It needn't be the easiest site. A group's atoms all get the same velocity, and the threshold for a recoil of just one of them could be quite different. A sample was searched again in other functionals. Three thresholds in r²SCAN were checked against electron-beam damage. A threshold's largest part is the energy to free an atom, which was checked by 24 elements' cohesive energies, without zero-point or spin–orbit terms. In r²SCAN those are a mean of 0.36 eV (6%) off, and the differences between elements 0.51 eV (25%), of which 94% have the right sign. The three thresholds meet the marks that were set beforehand, but those differences miss theirs, of 20%, so a comparison between elemental solids is rough."], "members": [{"member": "0°", "note": "Its own record lists doubts.", "r²SCAN": 8.55, "PBEsol": 9.88, "RPBE": 8.32}, {"member": "25°", "note": "After a weaker kick it comes back while moving fast sideways, and might then bounce off. Its own record lists doubts.", "r²SCAN": 13.2}, {"member": "50°", "note": "It probably has to squeeze past another atom. After a weaker kick it comes back while moving fast sideways, and might then bounce off. Its own record lists doubts.", "r²SCAN": 23.9}]}, {"quantity": "the frozen removal energy, in eV", "methods_and_checks": ["In VASP, on few k-points. The energy to take the kicked atoms far away with every atom frozen, theirs and the slab's, as single points on the r²SCAN structure. The slab and the free atoms are each neutral, and each the lowest that a few starting spins led to. The other methods start from r²SCAN's electronic states, and only rVV10 has long-range dispersion. Nothing relaxes, so it's more than a desorption energy. It can't be measured."], "members": [{"member": "0°", "note": "Its own record lists doubts.", "r²SCAN": 7.83, "r²SCAN+rVV10": 8.21, "PBEsol": 9.19, "RPBE": 7.39}, {"member": "25°", "note": "Its own record lists doubts.", "r²SCAN": 7.83, "r²SCAN+rVV10": 8.21, "PBEsol": 9.19, "RPBE": 7.39}, {"member": "50°", "note": "Its own record lists doubts.", "r²SCAN": 7.83, "r²SCAN+rVV10": 8.21, "PBEsol": 9.19, "RPBE": 7.39}], "agreement": {"margin": 0.1, "all methods": {"on_each_member's_sign": {"agree": 3, "disagree": 0}, "on_each_pair's_order": {"agree": 0, "disagree": 0, "too_close_to_tell": 3}}, "r²SCAN+rVV10 against r²SCAN": {"on_each_member's_sign": {"agree": 3, "disagree": 0}, "on_each_pair's_order": {"agree": 0, "disagree": 0, "too_close_to_tell": 3}, "mean_difference": 0.38, "mean_absolute_difference_as_percent_of_the_mean_size": 4.9, "mean_absolute_difference_in_changes_between_members_as_percent_of_their_mean_size": null}, "PBEsol against r²SCAN": {"on_each_member's_sign": {"agree": 3, "disagree": 0}, "on_each_pair's_order": {"agree": 0, "disagree": 0, "too_close_to_tell": 3}, "mean_difference": 1.36, "mean_absolute_difference_as_percent_of_the_mean_size": 17.4, "mean_absolute_difference_in_changes_between_members_as_percent_of_their_mean_size": null}, "RPBE against r²SCAN": {"on_each_member's_sign": {"agree": 3, "disagree": 0}, "on_each_pair's_order": {"agree": 0, "disagree": 0, "too_close_to_tell": 3}, "mean_difference": -0.44, "mean_absolute_difference_as_percent_of_the_mean_size": 5.6, "mean_absolute_difference_in_changes_between_members_as_percent_of_their_mean_size": null}}}]}